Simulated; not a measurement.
{"formula": "Zr3CuZn2", "space_group": "P4/mmm", "property": "plasma frequency and Fermi velocity", "method": {"name": "r²SCAN", "program": "The DFT code and BoltzTraP2 26.3.1", "known_error": "In our tests on 28 metals, its plasma frequencies missed the measured ones by 13% in the median and were mostly too high, most of all in the magnets Fe and FeSn, at 1.7 and 2.6 times the measured."}, "notes": ["BoltzTraP2 interpolated the bands from 462 irreducible k-points. The sums over the Fermi surface are at 300 K, without spin–orbit coupling. The plasma frequency is Drude's, unscreened. All electrons are taken to have one mean free path λ, which isn't calculated. Correlations that make electrons heavier are left out."], "structure": {"cell": {"a": 3.278, "c": 10.045}, "sites": [["Zr", "1a", 0, 0, 0], ["Zr", "2g", 0, 0, 0.3381], ["Cu", "1d", 0.5, 0.5, 0.5], ["Zn", "2h", 0.5, 0.5, 0.1701]], "relaxed_in": "r²SCAN", "starting_structure": "a calculated one from the Alexandria database"}, "values": {"plasma_frequency_eV": 3.22, "rms_fermi_velocity_1e5_m_per_s": 2.78, "resistivity_times_mean_free_path_1e-16_ohm_m2": 14.9, "lowest_plasma_frequency_eV": 3.19, "highest_plasma_frequency_eV": 3.23, "resistivity_times_mean_free_path_along_best_axis_1e-16_ohm_m2": 13.9, "resistivity_times_mean_free_path_along_worst_axis_1e-16_ohm_m2": 17.3}, "ground_state": {"method": "r²SCAN", "program": "dft", "energy_above_hull_meV_per_atom": 33, "magnetic_order": "none"}, "notes_on_the_results": {"notes": ["The plasma frequency is 3.23 eV in the ab plane and 3.19 along c, with a root mean square of 3.22. On their own k-mesh, these sums have 0.92 states per eV and atom at the Fermi level.", "The resistivity times λ is 13.9 × 10⁻¹⁶ Ω m² in the ab plane and 17.3 along c, with a harmonic mean of 14.9."]}, "run_times": {"this_property": ["r²SCAN single point with band energies, 4 runs (6 atoms, 392 k-points): from 8 s (bands at 84 k-points) to 21 s (bands at 320 k-points) on 4 vCPUs (AMD EPYC), summing to 63 s.", "r²SCAN single point with band energies (6 atoms, 392 k-points, bands at 462 k-points): 9 s on 16 vCPUs (AMD EPYC).", "BoltzTraP2, band interpolation and Boltzmann transport, 3 runs (6 atoms, 6 bands): from 4 s (84 irreducible k-points) to 4 s (462 irreducible k-points) on 4 vCPUs (Intel Xeon), summing to 12 s.", "Together these used 7.4 vCPU-minutes."]}}